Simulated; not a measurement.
{"formula": "Ag2MgSiS4", "space_group": "I-42m", "property": "relaxed structure and formation energy", "method": {"name": "r²SCAN", "program": "dft", "known_error": "On compounds other than oxides and halides in our tests, it missed measured formation enthalpies by 0.06 eV per atom and volumes by 1.6% on average. Its competing phases and elements may have used any of our builds. Put on one zero, their energies agreed within 0.13 meV per atom in nine of ten, but about one magnetic run in fifty ended in another state."}, "notes": ["A learned potential took the relaxation's first steps, and DFT finished it. No distortion of lower symmetry was looked for, except any that an order of spins or orbitals brings, so the crystal may be unstable against one.", "The hull is built from a list of measured and predicted phases of these elements, in the same method. Most of those were relaxed by a learned potential and then loosely by DFT, which in a few left the potential's cell as it was.", "In our tests the cohesive energies of 22 transition metals missed by 0.4 eV per atom on average, and a compound carries its elements' errors in proportion.", "The formation energy is relative to fcc Ag, hcp Mg, diamond Si and orthorhombic S₈.", "Our list of phases has no other structure of this formula, so none was compared.", "r²SCAN puts Cu's and Ag's filled d levels too high, so such a compound's gap is typically 0.6 to 1.1 eV too narrow, and can close."], "structure": {"cell": {"a": 5.467, "c": 11.603}, "sites": [["Ag", "4d", 0, 0.5, 0.25], ["Mg", "2a", 0, 0, 0], ["Si", "2b", 0, 0, 0.5], ["S", "8i", 0.2238, 0.2238, 0.3916]], "relaxed_in": "r²SCAN", "before_relaxation": {"source": "a calculated one, made by putting other elements into a structure from the Materials Project or the Crystallography Open Database and relaxing it with the learned potential PET-OMat", "space_group": "I-42m", "cell": {"a": 5.512, "c": 11.632}, "sites": [["Ag", "4d", 0, 0.5, 0.25], ["Mg", "2a", 0, 0, 0], ["Si", "2b", 0, 0, 0.5], ["S", "8i", 0.2234, 0.2234, 0.391]]}}, "values": {"formation_energy_eV_per_atom": -0.763, "energy_above_hull_meV_per_atom": 29, "cohesive_energy_eV_per_atom": 3.75, "band_gap_eV": 1.98, "gap_is_direct": false, "least_direct_gap_eV": 2.07, "density_g_per_cm3": 3.8, "volume_Å3_per_atom": 21.67, "magnetic_order": "none", "dimensions_of_bonding": 3, "is_polar": false, "nearest_neighbours_Å": {"Si–S": 2.14, "Mg–S": 2.48, "Ag–S": 2.54}, "neighbours": {"Ag": "4 S at 2.54 Å [AgS₄ tetrahedron, angles 100 to 115°]", "Mg": "4 S at 2.48 Å [MgS₄ tetrahedron, angles 105 to 119°]", "Si": "4 S at 2.14 Å [SiS₄ tetrahedron]", "S": "1 Si at 2.14 Å, 1 Mg at 2.48 Å and 2 Ag at 2.54 Å"}, "shortest_distances_of_other_pairs_Å": {"Ag–Ag": 3.87, "Mg–Si": 3.87, "Ag–Mg": 3.99, "Ag–Si": 3.99}, "lowest_mixture_of_other_formulas": [{"formula": "Mg2SiS4", "space_group": "Pnma", "share_of_atoms": 0.438, "formation_energy_eV_per_atom": -1.327, "structure_is_from": "the Materials Project"}, {"formula": "Ag10Si3S11", "space_group": "P-1", "share_of_atoms": 0.429, "formation_energy_eV_per_atom": -0.4, "structure_is_from": "the Materials Project"}, {"formula": "Ag8SiS6", "space_group": "Pna2_1", "share_of_atoms": 0.134, "formation_energy_eV_per_atom": -0.295, "structure_is_from": "the Materials Project"}], "energy_above_that_mixture_meV_per_atom": 29}, "notes_on_the_results": {"notes": ["Through its 4 S, Ag shares corners with 4 Ag (Ag–S–Ag 99°), 4 Mg and 4 Si. Through its 4 S, Mg shares corners with 8 Ag and 4 Si. Through its 4 S, Si shares corners with 8 Ag and 4 Mg.", "No moments survive from a start with parallel spins.", "The band gap is indirect, from the zone-boundary point k = (0.5, 0.5, 0) to Γ. The least direct gap lies at Γ. Here k is in the reciprocal axes of the conventional cell."]}, "run_times": {"relaxation_and_ground_state": ["The learned potential PET-MAD, first guess at the structure, which DFT may not use (8 atoms): 15 s on 4 vCPUs (AMD EPYC).", "r²SCAN single point, 2 runs (8 atoms): 6 s (75 k-points, spin-polarised) and 10 s (245 k-points) on 4 vCPUs.", "r²SCAN relaxation (8 atoms, 75 k-points, 4 steps): 9 s on 4 vCPUs (Intel Xeon 6975P-C).", "r²SCAN single point with band energies, 2 runs (8 atoms, 75 k-points): 7 s (bands at 39 k-points) and 8 s (bands at 10 k-points) on 4 vCPUs.", "Together these used 3.7 vCPU-minutes."]}}